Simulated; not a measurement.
{"material": "amorphous Dy₀.₈Zn₀.₂O₁.₄ on InP", "family": "amorphous insulators on silicon, germanium and other cubic channels", "design": {"channel": "InP", "host": "Dy", "guest": "Zn", "share": 0.2, "nitrogen": 0}, "what": "one periodic stack of amorphous Dy₀.₈Zn₀.₂O₁.₄ and InP(001), with two interfaces", "formula": "Dy48In48Zn12O96P40", "method": "A stack is periodic, with two abrupt interfaces on InP(001), and has no native oxide, interlayer, hydrogen or fixed charge. Both of the channel's faces end in In. The insulator has just enough extra anions to take the electrons of the faces' cut bonds. The insulator was melted and quenched between the faces by the learned potential PET-MAD, with every mass set to 25 u, under restraints that keep the channel whole, its back bonds free of anions, the anions apart and the film unpolarised. Then r²SCAN relaxed it for up to about eight steps at one k-point, with the channel's inner planes held, and lined up the two sides by the potentials at their atoms. The insulator's edges are medians over 6 cells of the glass alone, which PET-MAD quenched and r²SCAN relaxed. They are from PBE0 with 1/ε∞ of exact exchange, in one snapshot of PET-MAD's zero-point and 300 K vibrations. The channel's edges are HSE06's at r²SCAN's lattice, with the valence edge raised as spin–orbit coupling raises r²SCAN's. The code is our DFT code, but for the channel's lattice and spin–orbit shift and the glass's ε∞, which are VASP's.", "check_against_measurements": {"summary": "This method failed its check, against internal photoemission from one group on 12 channels and photoemission from seven groups on silicon. Between channels, a change in the insulator's conduction edge over the channel's valence edge was 0.68 eV off (root mean square), where 0.5 was allowed and predicting no change gives 0.70. A change of insulator was 0.69 eV off for electrons, against 0.64, and 0.87 for holes, against 0.92. Without silica, both were about twice as far off as predicting no change. Against internal photoemission, the conduction edges of insulators other than silica lay 0.5 eV too low on silicon, on average, and 0.5 eV too high on germanium. Barriers for holes were 0.7 eV too high on average, and Al₂O₃'s and HfO₂'s on silicon 0.9 to 2.3 eV too high. Nine of the alloy channels weren't compared, SiGe among them. The channel's gap, which the barrier for electrons subtracts, is unchecked, as are the density, the permittivity and the bonds.", "properties": {}}, "known_limit": "Where our DFT code holds a lanthanide's 4f shell in the core, it uses pslibrary's PAW files with an added f projector. That projector was set by agreement with VASP, so a repeat in VASP isn't wholly independent.", "caveats": ["The potential feels no long-range field, and it sets where the ions near the interface end up, and so the interface's dipole. Melting eight pairs again in r²SCAN moved their mean barriers by up to 0.7 eV, and the standard errors leave that out.", "A stack has a gap if r²SCAN gives it over 0.3 eV at its one k-point. The others are averaged in, and the mean is unsound if they are the majority.", "The learned potential treated Dy as Y. DFT has Dy with its 4f shell in the core, so the edges leave out any 4f levels.", "By our own rule, a cell is partly crystallised if its cations' strongest Bragg peak is over half a perfect crystal's. Glassy ones have 0.15 to 0.4 of it, and some lie between.", "The hybrid's gaps of these glasses can miss those of real films by about 2 eV either way. Silica's is 9.9 eV against a measured 8.9 (Afanas'ev and Stesmans, 2000)."], "this_stack": {"electron_barrier_ev": 1.97, "hole_barrier_ev": 1.792, "r2scan_gap_at_one_k_point_ev": 1.684}, "mean_of_all_stacks": {"electron_barrier_ev": 1.962, "hole_barrier_ev": 1.799, "percent_with_a_gap": 100.0}, "partly_crystallised": false, "strongest_bragg_peak_of_the_cations": 0.267, "mean_atom_of_the_channel_faces": {"bonds_to_insulator_anions": 2.438, "bonds_to_insulator_cations": 0.0, "bonds_along_the_face": 0.0, "share_with_under_four_bonds": 0.0}, "largest_force_left_ev_angstrom": 0.275, "quench_ps": 13.8, "structure_from_learned_potential": {"lattice_angstrom": [[11.81, 0.0, 0.0], [0.0, 11.81, 0.0], [0.0, 0.0, 32.979]], "sites_fractional": [["In", 0.0214, 0.0101, 0.4418], ["In", 0.2619, 0.2549, 0.4366], ["In", 0.9999, 0.5134, 0.4503], ["In", 0.2468, 0.7029, 0.4585], ["In", 0.5069, 0.0217, 0.4467], ["In", 0.7618, 0.2267, 0.4695], ["In", 0.4953, 0.5139, 0.4433], ["In", 0.737, 0.7542, 0.469], ["P", 0.1204, 0.3844, 0.4033], ["P", 0.3823, 0.1239, 0.3964], ["P", 0.1406, 0.8653, 0.4058], ["P", 0.3695, 0.6324, 0.3985], ["P", 0.6371, 0.3719, 0.4108], ["P", 0.8719, 0.1302, 0.408], ["P", 0.6281, 0.8733, 0.4106], ["P", 0.8646, 0.6389, 0.4096], ["In", 0.9976, 0.2515, 0.359], ["In", 0.2476, 0.9943, 0.3573], ["In", 0.9995, 0.7514, 0.3612], ["In", 0.2492, 0.5008, 0.3563], ["In", 0.5127, 0.2615, 0.3589], ["In", 0.7495, 0.9988, 0.3608], ["In", 0.5057, 0.7576, 0.3588], ["In", 0.7513, 0.503, 0.3621], ["P", 0.125, 0.125, 0.3133], ["P", 0.375, 0.375, 0.3133], ["P", 0.125, 0.625, 0.3133], ["P", 0.375, 0.875, 0.3133], ["P", 0.625, 0.125, 0.3133], ["P", 0.875, 0.375, 0.3133], ["P", 0.625, 0.625, 0.3133], ["P", 0.875, 0.875, 0.3133], ["In", 0.0, 0.0, 0.2686], ["In", 0.25, 0.25, 0.2686], ["In", 0.0, 0.5, 0.2686], ["In", 0.25, 0.75, 0.2686], ["In", 0.5, 0.0, 0.2686], ["In", 0.75, 0.25, 0.2686], ["In", 0.5, 0.5, 0.2686], ["In", 0.75, 0.75, 0.2686], ["P", 0.125, 0.375, 0.2238], ["P", 0.375, 0.125, 0.2238], ["P", 0.125, 0.875, 0.2238], ["P", 0.375, 0.625, 0.2238], ["P", 0.625, 0.375, 0.2238], ["P", 0.875, 0.125, 0.2238], ["P", 0.625, 0.875, 0.2238], ["P", 0.875, 0.625, 0.2238], ["In", 0.0, 0.25, 0.1791], ["In", 0.25, 0.0, 0.1791], ["In", 0.0, 0.75, 0.1791], ["In", 0.25, 0.5, 0.1791], ["In", 0.5, 0.25, 0.1791], ["In", 0.75, 0.0, 0.1791], ["In", 0.5, 0.75, 0.1791], ["In", 0.75, 0.5, 0.1791], ["P", 0.125, 0.125, 0.1343], ["P", 0.375, 0.375, 0.1343], ["P", 0.125, 0.625, 0.1343], ["P", 0.375, 0.875, 0.1343], ["P", 0.625, 0.125, 0.1343], ["P", 0.875, 0.375, 0.1343], ["P", 0.625, 0.625, 0.1343], ["P", 0.875, 0.875, 0.1343], ["In", 0.9986, 0.9987, 0.0886], ["In", 0.2543, 0.2476, 0.0913], ["In", 0.998, 0.5038, 0.0895], ["In", 0.2537, 0.7455, 0.0874], ["In", 0.5042, 0.9926, 0.0877], ["In", 0.7532, 0.2467, 0.0882], ["In", 0.5012, 0.4997, 0.0888], ["In", 0.7462, 0.7566, 0.0857], ["P", 0.1312, 0.3759, 0.0479], ["P", 0.381, 0.1268, 0.0467], ["P", 0.1292, 0.8761, 0.043], ["P", 0.378, 0.6166, 0.0386], ["P", 0.6317, 0.3781, 0.0425], ["P", 0.87, 0.1177, 0.04], ["P", 0.6207, 0.8785, 0.0357], ["P", 0.8894, 0.6394, 0.0439], ["In", 0.0213, 0.2368, 0.0066], ["In", 0.2455, 0.0155, 0.0015], ["In", 0.994, 0.7887, 0.9912], ["In", 0.2711, 0.4632, 0.9984], ["In", 0.5033, 0.25, 0.0004], ["In", 0.7522, 0.0079, 0.9815], ["In", 0.5149, 0.7263, 0.991], ["In", 0.7576, 0.5178, 0.004], ["Dy", 0.2462, 0.7364, 0.8234], ["O", 0.7118, 0.3494, 0.6173], ["O", 0.096, 0.6325, 0.4815], ["Dy", 0.5126, 0.2759, 0.5129], ["O", 0.3385, 0.6322, 0.5849], ["O", 0.4379, 0.0052, 0.6862], ["O", 0.9903, 0.3267, 0.5704], ["Dy", 0.0434, 0.7455, 0.5341], ["Zn", 0.3004, 0.176, 0.5848], ["O", 0.4107, 0.4497, 0.8626], ["O", 0.3359, 0.7959, 0.6749], ["Dy", 0.4914, 0.6324, 0.5413], ["O", 0.2706, 0.5571, 0.6843], ["Zn", 0.1118, 0.4602, 0.5671], ["O", 0.203, 0.5719, 0.8504], ["Dy", 0.7924, 0.2673, 0.9319], ["O", 0.1269, 0.3455, 0.8754], ["Zn", 0.0317, 0.0543, 0.9295], ["Dy", 0.6713, 0.8545, 0.7566], ["O", 0.7114, 0.4665, 0.6999], ["Dy", 0.5033, 0.2828, 0.8601], ["Dy", 0.7714, 0.9859, 0.87], ["O", 0.0622, 0.6939, 0.6702], ["Dy", 0.8103, 0.2419, 0.5723], ["Dy", 0.7651, 0.7583, 0.5783], ["Zn", 0.3127, 0.7953, 0.5587], ["O", 0.8879, 0.305, 0.8792], ["Zn", 0.677, 0.5133, 0.9139], ["O", 0.2189, 0.9286, 0.8088], ["O", 0.0683, 0.8024, 0.7431], ["O", 0.4558, 0.1695, 0.5622], ["O", 0.1306, 0.2381, 0.7903], ["O", 0.6944, 0.3318, 0.5197], ["Dy", 0.1336, 0.6258, 0.7313], ["O", 0.4715, 0.8178, 0.5528], ["O", 0.0555, 0.604, 0.5842], ["Zn", 0.3646, 0.4669, 0.5955], ["O", 0.6503, 0.8719, 0.827], ["Dy", 0.2263, 0.6986, 0.6361], ["O", 0.2279, 0.7591, 0.8938], ["O", 0.2185, 0.0435, 0.7248], ["Dy", 0.0678, 0.2679, 0.6285], ["Dy", 0.7647, 0.014, 0.6371], ["O", 0.65, 0.9033, 0.9202], ["O", 0.3635, 0.205, 0.638], ["O", 0.407, 0.0069, 0.4983], ["O", 0.2178, 0.3875, 0.6111], ["Dy", 0.2238, 0.0018, 0.5077], ["Dy", 0.2345, 0.4053, 0.8243], ["O", 0.1697, 0.1154, 0.5578], ["Zn", 0.8656, 0.9753, 0.5234], ["Zn", 0.3123, 0.4523, 0.5077], ["Dy", 0.7928, 0.2981, 0.6782], ["O", 0.4781, 0.4171, 0.6372], ["Dy", 0.2268, 0.2603, 0.9254], ["O", 0.2246, 0.8112, 0.5083], ["O", 0.6569, 0.3626, 0.8928], ["O", 0.9533, 0.9442, 0.6587], ["Dy", 0.585, 0.3867, 0.7452], ["O", 0.3822, 0.1759, 0.9012], ["O", 0.4386, 0.7233, 0.9336], ["Dy", 0.5487, 0.2377, 0.6182], ["Dy", 0.5403, 0.7952, 0.8754], ["O", 0.6003, 0.364, 0.8109], ["Zn", 0.3221, 0.8526, 0.9238], ["O", 0.6066, 0.1054, 0.8637], ["Dy", 0.5388, 0.5495, 0.8234], ["O", 0.0311, 0.7613, 0.8286], ["Dy", 0.5701, 0.9835, 0.546], ["Dy", 0.0163, 0.2128, 0.8439], ["Dy", 0.5331, 0.8466, 0.6628], ["O", 0.9775, 0.3082, 0.9528], ["O", 0.1467, 0.0898, 0.643], ["O", 0.6104, 0.1294, 0.4828], ["O", 0.9127, 0.8772, 0.572], ["O", 0.4832, 0.533, 0.7618], ["O", 0.6601, 0.5927, 0.5685], ["O", 0.3743, 0.5959, 0.4888], ["O", 0.507, 0.8112, 0.7339], ["O", 0.1684, 0.4677, 0.7667], ["O", 0.2025, 0.4779, 0.9402], ["Dy", 0.0356, 0.3542, 0.7429], ["O", 0.0636, 0.9, 0.9435], ["Dy", 0.2963, 0.0634, 0.8485], ["O", 0.3906, 0.3488, 0.467], ["O", 0.6566, 0.1515, 0.6634], ["O", 0.4479, 0.4331, 0.5454], ["O", 0.9298, 0.2066, 0.7138], ["O", 0.6786, 0.1128, 0.581], ["O", 0.899, 0.2996, 0.7939], ["Dy", 0.0506, 0.9797, 0.6019], ["O", 0.3668, 0.9648, 0.9605], ["O", 0.3477, 0.2378, 0.8204], ["O", 0.6237, 0.6059, 0.4824], ["Dy", 0.9252, 0.8115, 0.7046], ["O", 0.7185, 0.8874, 0.5154], ["O", 0.1411, 0.1376, 0.9717], ["O", 0.2876, 0.719, 0.7589], ["O", 0.8763, 0.1475, 0.5148], ["O", 0.6689, 0.0376, 0.7693], ["O", 0.8521, 0.0776, 0.9274], ["O", 0.8078, 0.4589, 0.9471], ["O", 0.1708, 0.8393, 0.5873], ["Zn", 0.8055, 0.5641, 0.7406], ["O", 0.1458, 0.1386, 0.4683], ["Dy", 0.3173, 0.3686, 0.6738], ["O", 0.9084, 0.0528, 0.8269], ["O", 0.9552, 0.3831, 0.6576], ["Dy", 0.8303, 0.1357, 0.7666], ["Dy", 0.0365, 0.9159, 0.7936], ["Dy", 0.3344, 0.9008, 0.7394], ["Dy", 0.7579, 0.5114, 0.5162], ["Dy", 0.7765, 0.7396, 0.9321], ["O", 0.8958, 0.5381, 0.861], ["O", 0.6505, 0.8883, 0.6059], ["Dy", 0.419, 0.6472, 0.7155], ["O", 0.6257, 0.1522, 0.9639], ["O", 0.9283, 0.9825, 0.7433], ["O", 0.9082, 0.1455, 0.6191], ["O", 0.4393, 0.2742, 0.7231], ["O", 0.8059, 0.6526, 0.6334], ["Dy", 0.7861, 0.3978, 0.8339], ["O", 0.4254, 0.0461, 0.7769], ["Dy", 0.8402, 0.6836, 0.8274], ["O", 0.6516, 0.6244, 0.9671], ["O", 0.4222, 0.6858, 0.8439], ["O", 0.8162, 0.7378, 0.7562], ["Zn", 0.5559, 0.0264, 0.8142], ["Dy", 0.0432, 0.7762, 0.8957], ["O", 0.1374, 0.1073, 0.8842], ["O", 0.8336, 0.8518, 0.9786], ["O", 0.9613, 0.5349, 0.7249], ["O", 0.3654, 0.329, 0.9719], ["Dy", 0.2911, 0.1925, 0.7571], ["O", 0.6971, 0.9137, 0.6916], ["O", 0.6987, 0.2441, 0.7352], ["Dy", 0.6452, 0.5319, 0.6378], ["O", 0.9087, 0.3985, 0.4869], ["Dy", 0.9601, 0.5631, 0.6433], ["O", 0.8502, 0.6795, 0.5183], ["Dy", 0.5618, 0.1107, 0.7206], ["Dy", 0.5069, 0.046, 0.9228], ["Dy", 0.9955, 0.4592, 0.9118], ["O", 0.0198, 0.9372, 0.5004], ["Dy", 0.0416, 0.2626, 0.5113], ["O", 0.5432, 0.6628, 0.6643], ["Dy", 0.3197, 0.5853, 0.8997], ["O", 0.1692, 0.3924, 0.5174], ["Zn", 0.2991, 0.0758, 0.6677], ["O", 0.7318, 0.549, 0.7951], ["O", 0.6632, 0.6423, 0.8765], ["Dy", 0.0455, 0.0694, 0.6999], ["O", 0.9633, 0.6667, 0.9405], ["O", 0.8542, 0.817, 0.8783], ["O", 0.1726, 0.2777, 0.7012], ["O", 0.4162, 0.9396, 0.8757]]}, "structure_after_r2scan": {"lattice_angstrom": [[11.81, 0.0, 0.0], [0.0, 11.81, 0.0], [0.0, 0.0, 32.979]], "sites_fractional": [["In", 0.0172, 0.0136, 0.4417], ["In", 0.2565, 0.2561, 0.4396], ["In", 0.9924, 0.517, 0.4486], ["In", 0.2467, 0.6975, 0.4604], ["In", 0.507, 0.0224, 0.4463], ["In", 0.7557, 0.225, 0.4703], ["In", 0.4928, 0.5133, 0.4453], ["In", 0.7332, 0.7546, 0.4699], ["P", 0.1183, 0.3853, 0.404], ["P", 0.3779, 0.127, 0.3977], ["P", 0.1412, 0.8686, 0.4068], ["P", 0.369, 0.6329, 0.3998], ["P", 0.6344, 0.3724, 0.4116], ["P", 0.8682, 0.1335, 0.4082], ["P", 0.6275, 0.8734, 0.4107], ["P", 0.8596, 0.6433, 0.4087], ["In", 0.9977, 0.2514, 0.3592], ["In", 0.2478, 0.995, 0.3576], ["In", 0.0007, 0.753, 0.3618], ["In", 0.2492, 0.5005, 0.3569], ["In", 0.511, 0.2612, 0.3597], ["In", 0.7493, 0.9985, 0.361], ["In", 0.5051, 0.7572, 0.3591], ["In", 0.7497, 0.5022, 0.3624], ["P", 0.125, 0.125, 0.3133], ["P", 0.375, 0.375, 0.3133], ["P", 0.125, 0.625, 0.3133], ["P", 0.375, 0.875, 0.3133], ["P", 0.625, 0.125, 0.3133], ["P", 0.875, 0.375, 0.3133], ["P", 0.625, 0.625, 0.3133], ["P", 0.875, 0.875, 0.3133], ["In", 0.0, 0.0, 0.2686], ["In", 0.25, 0.25, 0.2686], ["In", 0.0, 0.5, 0.2686], ["In", 0.25, 0.75, 0.2686], ["In", 0.5, 0.0, 0.2686], ["In", 0.75, 0.25, 0.2686], ["In", 0.5, 0.5, 0.2686], ["In", 0.75, 0.75, 0.2686], ["P", 0.125, 0.375, 0.2238], ["P", 0.375, 0.125, 0.2238], ["P", 0.125, 0.875, 0.2238], ["P", 0.375, 0.625, 0.2238], ["P", 0.625, 0.375, 0.2238], ["P", 0.875, 0.125, 0.2238], ["P", 0.625, 0.875, 0.2238], ["P", 0.875, 0.625, 0.2238], ["In", 0.0, 0.25, 0.1791], ["In", 0.25, 0.0, 0.1791], ["In", 0.0, 0.75, 0.1791], ["In", 0.25, 0.5, 0.1791], ["In", 0.5, 0.25, 0.1791], ["In", 0.75, 0.0, 0.1791], ["In", 0.5, 0.75, 0.1791], ["In", 0.75, 0.5, 0.1791], ["P", 0.125, 0.125, 0.1343], ["P", 0.375, 0.375, 0.1343], ["P", 0.125, 0.625, 0.1343], ["P", 0.375, 0.875, 0.1343], ["P", 0.625, 0.125, 0.1343], ["P", 0.875, 0.375, 0.1343], ["P", 0.625, 0.625, 0.1343], ["P", 0.875, 0.875, 0.1343], ["In", 0.9981, 0.9977, 0.0874], ["In", 0.2534, 0.2483, 0.091], ["In", 0.9972, 0.5044, 0.0893], ["In", 0.2526, 0.7458, 0.0869], ["In", 0.5053, 0.9913, 0.0868], ["In", 0.7558, 0.2415, 0.0874], ["In", 0.5004, 0.4996, 0.0885], ["In", 0.7466, 0.756, 0.085], ["P", 0.1275, 0.3737, 0.0477], ["P", 0.3793, 0.1262, 0.0468], ["P", 0.1264, 0.8733, 0.0414], ["P", 0.3754, 0.6154, 0.0386], ["P", 0.6306, 0.3745, 0.0433], ["P", 0.8651, 0.1075, 0.0381], ["P", 0.6216, 0.8767, 0.0344], ["P", 0.8883, 0.6381, 0.0426], ["In", 0.0159, 0.2328, 0.007], ["In", 0.2429, 0.0167, 0.0014], ["In", 0.9867, 0.7867, 0.9893], ["In", 0.2675, 0.4611, 0.998], ["In", 0.5016, 0.2487, 0.0002], ["In", 0.747, 0.9896, 0.9753], ["In", 0.512, 0.726, 0.9907], ["In", 0.7528, 0.5149, 0.0045], ["Dy", 0.2481, 0.7405, 0.8246], ["O", 0.7061, 0.3598, 0.6165], ["O", 0.0926, 0.6301, 0.4803], ["Dy", 0.5105, 0.2723, 0.514], ["O", 0.3365, 0.6282, 0.5873], ["O", 0.4143, 0.0118, 0.6875], ["O", 0.9933, 0.3128, 0.572], ["Dy", 0.0339, 0.7401, 0.5323], ["Zn", 0.3088, 0.1444, 0.5857], ["O", 0.4055, 0.4483, 0.8631], ["O", 0.3269, 0.7971, 0.6757], ["Dy", 0.4859, 0.6335, 0.5441], ["O", 0.2711, 0.5594, 0.6889], ["Zn", 0.1092, 0.4528, 0.5672], ["O", 0.1994, 0.5736, 0.8494], ["Dy", 0.7867, 0.2671, 0.9329], ["O", 0.1219, 0.3435, 0.8763], ["Zn", 0.0295, 0.0526, 0.9287], ["Dy", 0.6634, 0.86, 0.756], ["O", 0.7063, 0.4699, 0.7014], ["Dy", 0.4983, 0.2811, 0.8597], ["Dy", 0.7656, 0.979, 0.8696], ["O", 0.0552, 0.6747, 0.6722], ["Dy", 0.8059, 0.2441, 0.5749], ["Dy", 0.7591, 0.7651, 0.5791], ["Zn", 0.3033, 0.7933, 0.5621], ["O", 0.8839, 0.3099, 0.8811], ["Zn", 0.6487, 0.5053, 0.9183], ["O", 0.2143, 0.9284, 0.8088], ["O", 0.0699, 0.8066, 0.7407], ["O", 0.4617, 0.1594, 0.5632], ["O", 0.1219, 0.2372, 0.7926], ["O", 0.6902, 0.3321, 0.5204], ["Dy", 0.1316, 0.6192, 0.7348], ["O", 0.4627, 0.8173, 0.5561], ["O", 0.0319, 0.5931, 0.5769], ["Zn", 0.3572, 0.4645, 0.5987], ["O", 0.6405, 0.8717, 0.8266], ["Dy", 0.2269, 0.6868, 0.6397], ["O", 0.2229, 0.7583, 0.8945], ["O", 0.197, 0.0458, 0.7267], ["Dy", 0.0628, 0.2778, 0.6351], ["Dy", 0.7501, 0.0239, 0.6386], ["O", 0.6426, 0.9122, 0.9207], ["O", 0.3499, 0.2137, 0.6363], ["O", 0.4094, 0.0009, 0.4977], ["O", 0.2016, 0.4099, 0.6172], ["Dy", 0.2263, 0.9916, 0.5027], ["Dy", 0.2324, 0.4036, 0.8254], ["O", 0.1947, 0.0582, 0.561], ["Zn", 0.8625, 0.975, 0.5233], ["Zn", 0.3126, 0.4467, 0.5111], ["Dy", 0.7885, 0.2975, 0.678], ["O", 0.4724, 0.4241, 0.6416], ["Dy", 0.2246, 0.2597, 0.9255], ["O", 0.2194, 0.8053, 0.5103], ["O", 0.6488, 0.3582, 0.8944], ["O", 0.9418, 0.9416, 0.6571], ["Dy", 0.5782, 0.3835, 0.7457], ["O", 0.3765, 0.176, 0.9007], ["O", 0.4344, 0.7224, 0.9337], ["Dy", 0.5377, 0.2548, 0.6181], ["Dy", 0.539, 0.7938, 0.8771], ["O", 0.5978, 0.3645, 0.8114], ["Zn", 0.3212, 0.8521, 0.9233], ["O", 0.5987, 0.1049, 0.8637], ["Dy", 0.538, 0.55, 0.8248], ["O", 0.0318, 0.7645, 0.8259], ["Dy", 0.5665, 0.9834, 0.5472], ["Dy", 0.0085, 0.2111, 0.8455], ["Dy", 0.5145, 0.8548, 0.6628], ["O", 0.965, 0.3106, 0.9553], ["O", 0.1295, 0.0946, 0.6423], ["O", 0.6074, 0.1287, 0.4834], ["O", 0.9136, 0.8757, 0.5708], ["O", 0.4866, 0.5366, 0.7626], ["O", 0.6562, 0.5987, 0.5704], ["O", 0.3731, 0.5892, 0.4914], ["O", 0.4962, 0.82, 0.7346], ["O", 0.1813, 0.4534, 0.7646], ["O", 0.2002, 0.4735, 0.9396], ["Dy", 0.0261, 0.354, 0.7474], ["O", 0.0522, 0.8975, 0.942], ["Dy", 0.2935, 0.0635, 0.8477], ["O", 0.3893, 0.346, 0.4692], ["O", 0.6374, 0.1638, 0.6615], ["O", 0.4465, 0.4243, 0.5503], ["O", 0.9232, 0.2108, 0.7176], ["O", 0.6846, 0.1086, 0.5807], ["O", 0.8896, 0.2979, 0.7973], ["Dy", 0.0587, 0.9617, 0.6022], ["O", 0.3633, 0.9653, 0.9604], ["O", 0.3418, 0.2389, 0.8209], ["O", 0.6192, 0.6058, 0.4844], ["Dy", 0.9264, 0.8049, 0.7032], ["O", 0.7129, 0.8863, 0.5169], ["O", 0.1367, 0.1375, 0.9711], ["O", 0.2821, 0.719, 0.76], ["O", 0.8721, 0.1501, 0.5153], ["O", 0.6585, 0.0413, 0.7711], ["O", 0.8465, 0.0757, 0.9256], ["O", 0.802, 0.4689, 0.9458], ["O", 0.1593, 0.8128, 0.5914], ["Zn", 0.7966, 0.5635, 0.741], ["O", 0.1385, 0.1425, 0.4708], ["Dy", 0.3101, 0.3745, 0.6785], ["O", 0.9036, 0.0498, 0.8272], ["O", 0.9501, 0.398, 0.6636], ["Dy", 0.8208, 0.1366, 0.7684], ["Dy", 0.0355, 0.9203, 0.7914], ["Dy", 0.3183, 0.904, 0.7395], ["Dy", 0.7511, 0.5143, 0.5186], ["Dy", 0.7866, 0.699, 0.9274], ["O", 0.8926, 0.5455, 0.8633], ["O", 0.6435, 0.8906, 0.6071], ["Dy", 0.4181, 0.6517, 0.7185], ["O", 0.6198, 0.155, 0.9628], ["O", 0.9132, 0.9793, 0.7424], ["O", 0.8817, 0.1729, 0.6317], ["O", 0.4288, 0.2769, 0.724], ["O", 0.8019, 0.6609, 0.6345], ["Dy", 0.7804, 0.4026, 0.8364], ["O", 0.4089, 0.0465, 0.7788], ["Dy", 0.8542, 0.68, 0.8219], ["O", 0.6399, 0.6139, 0.9676], ["O", 0.4189, 0.6853, 0.8452], ["O", 0.8058, 0.7385, 0.7506], ["Zn", 0.5455, 0.024, 0.8148], ["Dy", 0.0395, 0.774, 0.894], ["O", 0.1337, 0.1061, 0.8841], ["O", 0.8225, 0.8284, 0.9723], ["O", 0.9599, 0.5358, 0.7455], ["O", 0.3631, 0.3279, 0.972], ["Dy", 0.2813, 0.1933, 0.7581], ["O", 0.6618, 0.9448, 0.6932], ["O", 0.6919, 0.2413, 0.734], ["Dy", 0.6415, 0.5403, 0.6407], ["O", 0.9042, 0.4068, 0.4882], ["Dy", 0.9539, 0.5643, 0.6363], ["O", 0.8443, 0.6817, 0.5176], ["Dy", 0.5557, 0.1061, 0.719], ["Dy", 0.5022, 0.0482, 0.9226], ["Dy", 0.9936, 0.458, 0.9129], ["O", 0.0098, 0.9319, 0.4979], ["Dy", 0.0261, 0.2719, 0.5084], ["O", 0.5393, 0.6727, 0.6662], ["Dy", 0.3154, 0.5846, 0.8996], ["O", 0.1701, 0.383, 0.5187], ["Zn", 0.2796, 0.0903, 0.6696], ["O", 0.7277, 0.5539, 0.7979], ["O", 0.6476, 0.634, 0.8794], ["Dy", 0.0267, 0.0703, 0.699], ["O", 0.9735, 0.6562, 0.9387], ["O", 0.8457, 0.8039, 0.8759], ["O", 0.1621, 0.2764, 0.7], ["O", 0.4092, 0.9373, 0.8757]]}, "definitions": "The barrier for holes is the channel's valence edge less the insulator's, and that for electrons is the insulator's conduction edge less the channel's. By our own rule, the glass's valence edge passes over one filled level for every 20 anions, which in oxides usually puts it 0.2 to 0.7 eV under the highest, and with nitrogen can put it further. Its conduction edge passes over up to as many empty levels that are spread over fewer than ten atoms.", "run_times": ["r²SCAN and HSE06 on the channel's crystal in our DFT code (8 atoms): 28 s on 16 vCPUs (AMD EPYC).", "melt, quench and vibrations of the glass with PET-MAD, 6 runs (108 atoms): 1,653 to 3,353 s each on 4 vCPUs (AMD EPYC).", "r²SCAN relaxation of the glass in our DFT code, 6 runs (108 atoms): 165 to 461 s each on 16 vCPUs (AMD EPYC, Intel Xeon).", "levels of the glass in our DFT code, once with HSE06 and twice with dielectric-dependent PBE0, 6 runs (108 atoms): 249 to 679 s each on 16 vCPUs (AMD EPYC, Intel Xeon).", "melt and quench of the insulator on the channel with PET-MAD, 10 runs (244 atoms): 631 to 1,243 s each on 16 vCPUs (AMD EPYC, Intel Xeon).", "r²SCAN relaxation of the stack in our DFT code, 10 runs (244 atoms): 230 to 444 s each on 16 vCPUs (AMD EPYC, Intel Xeon)."]}